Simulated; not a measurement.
{"formula": "VO2", "space_group": "P4_2/mnm", "property": "quasiparticle band gap", "method": {"name": "G₀W₀ from r²SCAN, without phonons or spin–orbit coupling", "program": "VASP 6.6.1", "known_error": "In our tests on 16 magnetic insulators of 3d metals, G₀W₀ from r²SCAN missed the measured gap, mostly an optical one, by 0.35 eV on average and by 1.1 at worst, and was usually too narrow, but in one more, which r²SCAN leaves nearly without a gap, it was 2.3 eV too narrow."}, "notes": ["The remaining notes are on the crystal's structure and ground state.", "A measured crystal that otherwise matches it is reported with a distortion to a lower symmetry, which the calculated one lacks.", "r²SCAN+U can choose the wrong magnetic order, or give one to a crystal that really has none.", "A U can give moments to a compound with one d electron that really has none, as it does the metal SrVO₃, and VO₂, whose ions really pair."], "values": {"band_gap_eV": null}, "structure": {"cell": {"a": 4.44, "c": 2.991}, "sites": [["V", "2a", 0, 0, 0], ["O", "4f", 0.2982, 0.2982, 0]], "relaxed_in": "r²SCAN+U (U = 1 eV on V)", "starting_structure": "a calculated one from the Materials Project"}, "measured": ["The measured band gap is about 0.6 eV, at an unstated temperature, for the crystal whose published structure has space group P2_1/c (quoted by Huffman et al., arXiv:1307.6022, 2013).", "A measured gap includes the effects of vibrations and of spin–orbit coupling, which usually narrow it, and an optical one is lower again by the exciton's binding. Where the gap is indirect, a value that isn't said to be direct or indirect may be the lowest direct gap."], "ground_state": {"method": "r²SCAN+U", "program": "our DFT code", "energy_above_hull_meV_per_atom": 0, "band_gap_eV": 0.46, "magnetic_order": "ferromagnetic"}, "notes_on_the_results": {"notes": ["G₀W₀ gives no result, since VASP's run in r²SCAN ended with no gap, and so would screen the crystal as a metal."]}, "run_times": {"this_property": ["VASP, G₀W₀@r²SCAN quasiparticle energies with ground states in r²SCAN+U and r²SCAN (6 atoms, 8 k-points, 160 bands, 100 eV screening cutoff, spin-polarised): 72 s on 16 vCPUs (Intel Xeon).", "VASP, ground state for G₀W₀, unfinished (6 atoms, 16 k-points): 71 s on 16 vCPUs (Intel Xeon).", "Together these used 38 vCPU-minutes."]}}